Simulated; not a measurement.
{"fragment": "Ir", "formula": "Ir", "covered_by": "I*, 4 in the cell, or 3.9 a nm²", "face": "Ir(111)", "about": "Part of a network of reactions for the thermal atomic layer deposition of Ir on itself. The slab was cut from the crystal at rev-vdW-DF2's lattice (a = 3.859 Å), and is 11.1 Å thick, with its lowest 67% of atoms held. In rev-vdW-DF2's tests of this slab with Cl, CO and an adatom, a finer k-mesh than the energies' moved an energy of adsorption by up to 0.02 eV (1.0%), a wider cell (where the site was the same) by 0.05 eV (2.3%), and more held layers by 0.06 eV (2.9%), where the percentages are of those energies' mean size.", "method": "Plane-wave PAW DFT in our DFT code. rev-vdW-DF2 made the structures and vibrations, from starts that learned potentials proposed, and r²SCAN+rVV10, optB88-vdW and RPBE are single points on those structures. optB88-vdW is close kin to rev-vdW-DF2, so their agreement shows little. RPBE has no dispersion, so it binds large fragments too weakly, to the slab and to each other. A star marks what is adsorbed. Energies are electronic, with no zero-point energy unless they say so. PET-MAD ran with D3 dispersion. The slab is Ir96, with its lowest 64 atoms held, in a cell of 1.03 nm² by 27.5 Å, with a dipole correction. Its k-mesh is 2×2 shifted for structures and 3×3 shifted for energies, which are extrapolated from a Gaussian smearing of 0.2 eV. Each energy had a search for lower electronic states. rev-vdW-DF2's also tested for a magnet, and the other methods have spin only where it found one. In a bond or a structure the slab's atoms are marked (s) and the layer's (l), and z is from the slab's highest atom under the layer alone. Atoms count as bonded within 1.22 times the sum of their covalent radii plus 0.1 Å, and hollows of different stacking aren't told apart. Wavenumbers are with the slab held still, so by the reduced mass the stretch of a bond to one of its atoms is too low, by up to about half where that atom is much the lighter. The layer is held still too, so the stretch of a heavy atom's bond to one of its light atoms can be several times too low. The layer's copies are spectators, and whatever the equation names is added to them. Every structure has that same count, which stay whole on the slab but are arranged anew, and its energy is taken against the layer alone, as its own search arranged it, which needn't be the lowest way. What is added can squeeze the spectators into the rest of a small cell, which can cost more than on a wide face at this coverage. Only a metal atom that is added, bare or in a complex, may bond to spectators, and not if one of its ligands is their like. Any other bond to one counts as another species, and so as another step. Whether such a layer would form, or last at a process's temperature, isn't tested here.", "the_layer_alone_in_rev-vdW-DF2": {"copies_by_their_bonds": {"I to 3 Ir": 4}}, "known_errors": ["Against 9 binding energies of H, O and small molecules on Ru, Rh and Ir, derived from measurements, the mean absolute error was 0.33 eV (29% of the mean size) in rev-vdW-DF2, 0.49 (43%) in r²SCAN+rVV10, 0.33 (29%) in optB88-vdW and 0.29 (25%) in RPBE. In rev-vdW-DF2, all of them were too strong. RPBE's error is mostly that of NH₃ and two alkanes, which it binds too weakly or not at all. In rev-vdW-DF2, 7 differences between them of over 0.2 eV (0.61 on average) were 25% off, and 100% had the right sign. So rev-vdW-DF2 missed our pass mark (0.2 eV and 25%, with differences under 50% off and 85% right in sign). Trends between faces are barely tested. No measured case had a halogen, a precursor or a large ligand, or was on Mo or a compound.", "That check is of clean faces. Among spectators only two values were checked, water's binding among O on Ru and CO's barrier to burning among O on Rh (with 0.44 of a layer, against the measured 0.5), and the mean absolute error was 0.18 eV (20% of the mean size) in rev-vdW-DF2, 0.33 (37%) in r²SCAN+rVV10, 0.18 (21%) in optB88-vdW and 0.27 (30%) in RPBE. These are too few for a pass.", "A lower arrangement may exist. A fragment that is no step's reactant has seldom had such a start.", "Of 161 random states and tops on covered faces, a search twice as long from another seed found one lower by over 0.1 eV for 29 (18%), by 1.12 eV at most, and only a higher one for 25. It found one for 1 of the 2 that had none.", "In 14 random cases with no spin in the narrower cells, VASP's r²SCAN+rVV10 gave the saddles' heights over their two ends within 0.008 eV of this program's on average (1.0% of their mean size), and 0.04 eV at worst."], "search": "The learned potential PET-MAD relaxed 72 starts, and then 32 changes to the lowest. Some were set aside, as a spectator rose out of contact with the slab (2 starts). Another learned potential relaxed the lowest again. DFT relaxed 4 of the proposed structures.", "reaction": "Ir(solid) → Ir*", "its_energy_eV": {"covered": {"rev-vdW-DF2": 1.55, "r²SCAN+rVV10": 1.73, "optB88-vdW": 1.36, "RPBE": 1.33, "range": "0.40 eV, 27% of their mean size (0.37 eV without RPBE)", "signs": "agree"}, "clean": {"rev-vdW-DF2": 1.83, "r²SCAN+rVV10": 1.93, "optB88-vdW": 1.73, "RPBE": 1.72}}, "rise_from_the_clean_face_eV": {"rev-vdW-DF2": -0.28, "r²SCAN+rVV10": -0.2, "optB88-vdW": -0.38, "RPBE": -0.39, "range": "0.19 eV, 61% of their mean size (0.18 eV without RPBE)", "signs": "agree"}, "in_rev-vdW-DF2": {"bonded": "Ir to 3 Ir; Ir to a spectator's I (×2)", "bonded_on_the_clean_face": "Ir to 3 Ir", "bonds_to_the_slab_Å": {"Ir1–Ir(s)": [2.5, 2.65, 2.67]}, "bader_charge_e": -0.07, "work_function_eV": {"the_layer_alone": 4.31, "with_it": 4.61}, "wavenumbers_cm-1": "87 123 134", "to_the_nearest_spectators_Å": ["Ir1–I(l) 2.59", "Ir1–I(l) 2.60", "Ir1–I(l) 4.92"], "structure_Å": "Ir1 0.00 0.00 2.05; Ir(s) -0.25 -1.68 0.02; Ir(s) -1.57 0.67 0.01; Ir(s) 1.19 0.72 -0.02; I(l) 1.92 -1.62 2.71; I(l) -0.25 2.50 2.72; I(l) -4.35 2.28 2.20"}, "run_times": ["a search for a fragment's layers with the learned potential PET-MAD (106 atoms): 1,643 s on 16 vCPUs (AMD EPYC).", "anneals by molecular dynamics, and relaxations with a learned potential, and not DFT (100 atoms): 88 s on one shared H100.", "relaxations with a learned potential, and not DFT, 2 runs (100 to 101 atoms): 1 s each on one shared H100.", "rev-vdW-DF2 relaxation of a slab in our DFT code, 8 runs (100 to 101 atoms): 98 to 258 s each on 16 vCPUs (AMD EPYC).", "rev-vdW-DF2 single point on a slab in our DFT code, with a search for lower electronic states, 3 runs (100 to 101 atoms): 185 to 793 s each on 16 vCPUs (AMD EPYC, Intel Xeon).", "a search for a fragment's poses with the learned potential PET-MAD (97 atoms): 60 s on 16 vCPUs (AMD EPYC).", "a search for a fragment's poses among spectators with the learned potential PET-MAD (101 atoms): 254 s on 16 vCPUs (AMD EPYC).", "r²SCAN+rVV10 single point on a slab in our DFT code, with a search for lower electronic states, 2 runs (100 to 101 atoms): 266 to 523 s each on 16 vCPUs (AMD EPYC, Intel Xeon).", "optB88-vdW single point on a slab in our DFT code, with a search for lower electronic states, 2 runs (100 to 101 atoms): 84 to 202 s each on 16 vCPUs (AMD EPYC, Intel Xeon).", "RPBE single point on a slab in our DFT code, with a search for lower electronic states, 2 runs (100 to 101 atoms): 77 to 193 s each on 16 vCPUs (AMD EPYC, Intel Xeon).", "rev-vdW-DF2 force constants of an adsorbate by finite differences in our DFT code (101 atoms): 212 s on 16 vCPUs (AMD EPYC)."]}